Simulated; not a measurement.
{"formula": "ZnO", "space_group": "P6_3mc", "property": "point defect", "of": {"defect": "N on O's site"}, "method": {"name": "HSE06 supercell at one k-point, with the atoms relaxed from where r²SCAN left them after a search in PBEsol, and corrected for its size, with r²SCAN's changes of energy in a larger supercell of 140 atoms", "program": "VASP 6.6.1, with our DFT code for the band gap and the permittivities, and pydefect 0.10.1 for the correction", "known_error": "Only two deep acceptors' levels were checked, which were 0.06 and 0.13 eV deeper than measured; those tests had no larger supercell and no relaxation in the hybrid."}, "notes": ["Charges from +1 to −1 were calculated, in a supercell of 72 atoms whose images lie 9.7 Å apart. There, at one mean-value k-point, away from Γ, VASP relaxed eleven defect structures with PBEsol, and then, with r²SCAN, the best at each charge that the defect held. A relaxation stops, often at its first step in the second functional, once it is predicted to gain under 4 meV more in the first or 8 meV in the second, and that gain is counted. One that runs out of steps may have up to 50 meV left. The size correction (after Kumagai and Oba) uses a static permittivity of 8.8 to 9.7 by axis.", "Each charge's spin was chosen in PBEsol, at a k-point that splits degenerate levels, so a higher one may be the true one. Only the nearest neighbours are listed, so longer bonds may be left out.", "The remaining notes are on the crystal's structure and ground state.", "The gap of an oxide of Zn, Cd, In or tetravalent Sn in r²SCAN is often half the real one."], "caution": "Some of these results are doubtful; see the notes after them.", "structure": {"cell": {"a": 3.235, "c": 5.212}, "sites": [["Zn", "2b", "1/3", "2/3", 0], ["O", "2b", "1/3", "2/3", 0.3795]], "relaxed_in": "r²SCAN", "starting_structure": "a measured one from the Crystallography Open Database"}, "values": {"host_band_gap_eV": 2.53, "stable_charges": [1, 0, -1], "transition_levels": [{"charges": "+1/0", "above_valence_band_eV": 0.38, "below_conduction_band_eV": 2.15}, {"charges": "0/-1", "above_valence_band_eV": 1.38, "below_conduction_band_eV": 1.14}], "capture_of_a_carrier": {"charge_before": -1, "captures": "hole", "zero_phonon_line_eV": 1.38, "relaxation_energy_eV": 0.62, "mean_phonon_energy_meV": 53, "huang_rhys_factor": 11.8, "classical_barrier_to_nonradiative_capture_eV": 0.23, "emission_peak_if_radiative_eV": 0.76, "emission_width_at_300_K_eV": 0.49}}, "measured": ["Measured on ZnO (P63mc): defect level above the valence band 1.45 eV (single crystal, for N, deep acceptor, N on O site, charge transition level, excitation photoluminescence).", "Measured on ZnO (P63mc): defect level above the valence band 1.46 eV (for N, deep acceptor, (0/-1) transition, N on O site, photoluminescence).", "Measured on ZnO (P63mc): defect level above the valence band 180 meV, or 0.18 eV (for N, acceptor, photoluminescence).", "Measured on ZnO (P63mc): defect level above the valence band 180 meV (for N, acceptor, photoluminescence)."], "ground_state": {"method": "r²SCAN", "program": "our DFT code", "energy_above_hull_meV_per_atom": 0, "magnetic_order": "none"}, "notes_on_the_results": {"notes": ["VASP then relaxed the perfect cell and four of the defect's structures in HSE06, on the same lattice. The perfect cell's atoms hardly moved. The valence-band top is the perfect cell's highest level, moved by r²SCAN's step from its k-point to the true top, and the gap of 2.5 eV is HSE06's by our DFT code.", "With r²SCAN, VASP also relaxed the states that are stable or nearly so in a larger supercell, of 140 atoms whose images lie 12.4 Å apart, and corrected them likewise. That changed their energies by +0.02 eV at +1, +0.05 eV at 0 and −0.04 eV at −1. HSE06 wasn't run in that cell, and its energies at those charges are given the same changes.", "As the Fermi level rises through the gap, the defect's charge goes from +1 to 0, then −1. (+1/0) lies 0.38 eV above the valence-band top and 2.15 eV below the conduction-band bottom. (0/−1) lies 1.38 eV above the valence-band top and 1.14 eV below the conduction-band bottom.", "Counting from the valence-band top, the study from r²SCAN's energies, in the same gap, has (+1/0) at 0.82 eV; (0/−1) at 1.57 eV.", "At a charge of −1, it has 4 Zn at 1.91 Å, where O had 4 Zn at 1.97 Å. At a charge of 0, with one unpaired electron and 57% of the atoms' spin on one N, it has 4 Zn at 1.96 to 2.02 Å, where O had 4 Zn at 1.97 Å. At a charge of +1, with two unpaired electrons and 57% of the atoms' spin on one N, it has 4 Zn at 2.00 to 2.10 Å, where O had 4 Zn at 1.97 Å.", "The defect's own relaxation in HSE06 gained 0.19 eV at +1, 0.02 eV at 0 and 0.01 eV at −1.", "At a charge of −1 the defect can capture a hole from the valence-band top, which frees 1.38 eV. The atoms then move, by 1.9 amu^½ Å in mass-weighted distance, and give 0.62 eV to phonons, so the emission peaks at 0.76 eV. Of that relaxation, 0.25 eV is the correction for the cell's size, mostly for the ions' polarisation beyond it. The motion and its forces are only those within the cell. By the forces that set off that motion, the phonons' mean energy is 53 meV, and so the Huang–Rhys factor is 12. That makes the band 0.43 eV wide at half its height in the cold, and 0.49 eV at 300 K. The two states' parabolas cross 0.23 eV up, which is the classical barrier to capture without light. Any error in HSE06's gap passes into these energies. Stiff modes rule the phonons' mean energy, so the Huang–Rhys factor is a lower bound. In our one test, HSE06 put the emission of C in GaN 0.6 eV too low.", "HSE06 often makes so wide a gap too narrow, by a few tenths of an eV or, in the widest, by over 2 eV, so levels may lie further from one edge or both than is given, and one just inside the true gap may be missed."]}, "run_times": {"this_property": ["Our DFT code, r²SCAN single point (4 atoms, 245 k-points): 4 s on 4 vCPUs (Intel Xeon Platinum 8488C).", "Our DFT code, HSE06 single point with band energies (4 atoms, 405 k-points, bands at 1 k-point): 16 s on 16 vCPUs (AMD EPYC).", "Our DFT code, r²SCAN single point with band energies (4 atoms, 486 k-points, bands at 4 k-points): 6 s on 4 vCPUs (Intel Xeon Platinum 8488C).", "Our DFT code, r²SCAN DFPT Γ-point phonons, permittivity and Born charges with their ground state (4 atoms, 600 k-points, 600-point k-mesh for the density and further k-points of its own for the field's response): 44 s on 4 vCPUs (Intel Xeon).", "pydefect, finite-size charge corrections, 21 runs: 2 to 4 s each on 4 vCPUs, summing to 49 s.", "Its runs, timed or not, include those on the perfect crystal, and the semilocal search for the defect's structures."]}}